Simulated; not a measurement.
{"formula": "In2TeS2", "space_group": "I4_1md", "property": "relaxed structure and formation energy", "method": {"name": "r²SCAN+rVV10", "program": "dft", "known_error": "On compounds with a large volume per atom in our tests, it missed measured formation enthalpies by 0.06 eV per atom and volumes by 1.7% on average. Its competing phases and elements may have used any of our builds. Put on one zero, their energies agreed within 0.13 meV per atom in nine of ten, but about one magnetic run in fifty ended in another state."}, "notes": ["A learned potential took the relaxation's first steps, and DFT finished it. No distortion of lower symmetry was looked for, except any that an order of spins or orbitals brings, so the crystal may be unstable against one.", "The values with spin–orbit coupling rest on a further run, with no atom moved. All the others leave it out.", "The hull is built from a list of measured and predicted phases of these elements, in the same method. Most of those were relaxed by a learned potential and then loosely by DFT, which in a few left the potential's cell as it was.", "The formation energy is relative to fcc In, trigonal Te and orthorhombic S₈.", "Our list of phases has no other structure of this formula, so none was compared.", "The gap in r²SCAN+rVV10 is typically 20 to 30% too narrow, by our tests."], "structure": {"cell": {"a": 7.53, "c": 10.926}, "sites": [["In", "8b", 0, 0.2286, 0], ["Te", "4a", 0, 0, 0.5843], ["S", "8b", 0, 0.2555, 0.2255]], "relaxed_in": "r²SCAN+rVV10", "before_relaxation": {"source": "a calculated one, made by putting other elements into a structure from the Materials Project or the Crystallography Open Database and relaxing it with the learned potential PET-OMat", "space_group": "I4_1md", "cell": {"a": 7.701, "c": 11.298}, "sites": [["In", "8b", 0, 0.2278, 0], ["Te", "4a", 0, 0, 0.5918], ["S", "8b", 0, 0.2607, 0.2212]]}}, "values": {"formation_energy_eV_per_atom": -0.62, "energy_above_hull_meV_per_atom": 35, "cohesive_energy_eV_per_atom": 3.41, "band_gap_eV": 2.01, "gap_is_direct": false, "least_direct_gap_eV": 2.03, "density_g_per_cm3": 4.52, "volume_Å3_per_atom": 30.98, "magnetic_order": "none", "formation_energy_with_spin_orbit_eV_per_atom": -0.618, "band_gap_with_spin_orbit_eV": 1.92, "least_direct_gap_with_spin_orbit_eV": 1.92, "dimensions_of_bonding": 3, "is_polar": true, "nearest_neighbours_Å": {"In–S": 2.47, "In–Te": 2.73}, "neighbours": {"In": "3 S (1 at 2.47 and 2 at 2.53 Å) and 1 Te at 2.73 Å [InS₃Te, with angles of 93, 99, 116 and 127°]", "Te": "2 In at 2.73 Å (97° apart)", "S": "3 In (1 at 2.47 and 2 at 2.53 Å)"}, "shortest_distances_of_other_pairs_Å": {"In–In": 3.44}, "lowest_mixture_of_other_formulas": [{"formula": "In2S3", "space_group": "I4_1/amd", "share_of_atoms": 0.667, "formation_energy_eV_per_atom": -0.772, "structure_is_from": "the Materials Project"}, {"formula": "In2Te3", "space_group": "Cc", "share_of_atoms": 0.333, "formation_energy_eV_per_atom": -0.42, "structure_is_from": "our own calculations"}], "energy_above_that_mixture_meV_per_atom": 35}, "notes_on_the_results": {"notes": ["Through its 1 Te and 3 S, In shares an edge with 1 In, and corners with 5 In (In–S/Te–In 97 to 99°).", "The relaxed crystal is itself among the listed phases, one built by analogy with a form of Ga₂TeS₂.", "No moments survive from a start with parallel spins.", "The band gap is indirect, from a point near k = (0.36, 0.3, 0) to Γ. The least direct gap lies at Γ. Here k is in the reciprocal axes of the conventional cell."]}, "run_times": {"relaxation_and_ground_state": ["The learned potential PET-MAD, first guess at the structure, which DFT may not use (10 atoms): 17 s on 4 vCPUs (Intel Xeon).", "r²SCAN+rVV10 single point, 3 runs (10 atoms): from 6 s (3×3×3 k-mesh) to 11 s (3×3×3 k-mesh, spin-polarised) on 4 vCPUs (AMD EPYC), summing to 27 s.", "r²SCAN+rVV10 relaxation (10 atoms, 3×3×3 k-mesh, 7 steps): 12 s on 4 vCPUs (AMD EPYC).", "r²SCAN+rVV10 single point with band energies, 3 runs (10 atoms, 3×3×3 k-mesh): from 10 s (bands at 16 k-points) to 13 s (bands at 42 k-points) on 4 vCPUs (AMD EPYC), summing to 34 s.", "r²SCAN+rVV10+SOC single point with band energies (10 atoms, 3×3×3 k-mesh, bands at 8 k-points): 9 s on 16 vCPUs (AMD EPYC).", "Together these used 8.4 vCPU-minutes."]}}